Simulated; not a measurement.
{"material": "amorphous SiO₂/largely crystalline HfO₂ with an oxide layer of 50% Ga and 50% In", "family": "dipole layers between amorphous silica and largely crystalline hafnia", "design": {"dopant": "Ga", "codopant": "In", "share": 50}, "added_cations_1e14_per_cm2": {"Ga": 3.63, "In": 3.63}, "method": "Learned potentials made this structure. NEP89 quenched the two films, and PET-MAD relaxed them, and then, with every mass set to 25 u, melted the middle of the stack at 5000 K, held it at 3200 K for 4.5 ps, cooled it to 1400 K in 9 ps and then to 100 K, and relaxed it. r²SCAN at 500 eV (PAW, Γ point, dipole correction) then relaxed it for up to 12 steps, towards 0.12 eV/Å. Atoms tagged 0 stayed where the potentials put them, and those tagged 2 moved as one body. The undoped stacks' and crystalline oxides' values were calculated beforehand in the DFT code, with the same PAW files. A threshold shift is the vacuum step of a blank, which is the same stack with a layer of HfO₂, less this stack's.", "check_against_measurements": "This method missed its check: for six elements, differences between mean shifts were 0.32 V off, where 0.25 was allowed and predicting no change gives 0.44. That supports a large change's direction, and not its size. The other quantities are unchecked. No measured shift was compared for Ga. No measured shift was compared for In.", "limits": "There is no silicon channel, gate metal or fixed charge, and the layer was put at the interface by hand. The potentials have no explicit long-range electrostatics. PET-MAD's energies favour large dipoles more than r²SCAN's do, so it probably exaggerates differences between layers. The slab's free faces can set its gap. The melt's height is fixed by an assumed volume for each oxide, which the added thickness mostly repeats.", "note": "This is one small glass. Its step scatters from glass to glass by 0.6 to 1.2 V, depending on the layer, so only the mean of many is a prediction. A state's shares are as the DFT code divides it among the atoms, and another division would give other shares.", "zero_of_the_shifts": "The blank only adds HfO₂ to HfO₂, which should shift nothing, yet its vacuum step lies 0.26 ± 0.05 V from that of the stack with no layer, for an unknown cause. So the zero of these shifts is unsure by about that much, and those from the blank were mostly more negative than the measured ones. This layer's mean shift is negative from the blank and positive from the stack with no layer, so the calculation doesn't show which way it moves a threshold.", "threshold_shift_of_all_cells_V": {"mean": -0.091, "standard_error": 0.069, "cells": 128, "mean_from_the_stack_with_no_layer": 0.173}, "r2SCAN": {"vacuum_step_hafnia_less_silica_eV": -1.517, "slab_gap_eV": 3.387, "highest_filled_state_shares": {"Si": 0.0, "O": 0.95, "Hf": 0.04, "In": 0.0, "Ga": 0.0}, "lowest_empty_state_shares": {"Si": 0.04, "O": 0.56, "Hf": 0.04, "In": 0.25, "Ga": 0.11}, "threshold_shift_V": -0.266, "largest_force_left_eV_per_angstrom": 0.083, "dopants": {"Ga": {"effective_coordination_number": 3.86, "oxygen_bond_angstrom": 1.836, "share_of_its_oxygens_on_Si": 0.36, "share_of_its_oxygens_on_Hf": 0.5}, "In": {"effective_coordination_number": 4.97, "oxygen_bond_angstrom": 2.124, "share_of_its_oxygens_on_Si": 0.37, "share_of_its_oxygens_on_Hf": 0.68}}, "Si_O_Si_bridges": 41, "oxygens_on_one_Si": 14, "O_O_bonds": 0}, "structure_from_the_learned_potentials": {"cell_angstrom": [10.5, 10.5, 29.0], "elements": "Si Si Si O O Si O Si O O O O O Si O Si O Si O O O Si O O Si O O O O O Si Si Si O Si Si O Si O O O O Si O Si O O O O O Si Si O O O Si Si O O O Si O O Si O O O O O O O O O O Hf O Hf Hf Hf O O Hf O O O O O O Hf Hf O Hf Hf O O Hf Hf O O Hf Hf Hf O O O Hf O Hf O Hf Hf O O O O O Hf O O Hf O O O O O O O O O O Hf O O O O O Hf O O Hf O O O Hf In O O O In O O O O O Ga O Ga Ga In O In Ga O O", "tags": "01111111100001010101110111110010001100111110011111000000000100001001011121112222112112211221212212122121211122121112112211112121121122212122222111111111111111111111", "positions_angstrom": [[6.223, 4.49, 6.712], [7.229, 6.134, 12.418], [7.55, 3.182, 9.271], [4.77, 4.726, 11.819], [7.38, 9.627, 13.872], [1.207, 5.382, 11.138], [1.028, 4.408, 9.89], [10.0, 7.36, 12.542], [7.702, 4.494, 12.517], [4.187, 0.811, 6.062], [7.568, 8.087, 6.164], [6.368, 3.982, 8.24], [7.666, 4.291, 5.965], [3.644, 5.242, 12.789], [9.73, 7.758, 7.645], [4.201, 1.323, 13.599], [4.166, 2.169, 8.256], [7.1, 9.153, 15.389], [9.373, 4.705, 7.899], [5.613, 9.285, 16.034], [1.909, 6.645, 10.47], [1.055, 1.222, 12.648], [4.89, 8.663, 6.517], [8.394, 7.225, 12.577], [5.611, 10.316, 11.494], [4.316, 7.027, 9.902], [5.635, 8.756, 11.088], [7.13, 0.254, 10.968], [3.679, 10.112, 8.356], [10.27, 10.38, 7.372], [7.545, 0.306, 9.349], [9.988, 9.17, 8.386], [6.169, 7.696, 6.973], [6.127, 0.39, 8.537], [5.85, 7.503, 10.069], [3.214, 7.42, 11.013], [9.416, 6.224, 5.615], [9.2, 7.764, 6.11], [6.706, 6.394, 10.89], [10.376, 5.876, 11.892], [10.452, 7.591, 14.063], [2.132, 4.695, 12.288], [1.179, 9.362, 10.67], [8.571, 9.499, 9.063], [10.389, 3.931, 8.912], [2.705, 8.955, 11.064], [8.156, 1.705, 8.785], [6.586, 2.844, 10.489], [0.057, 8.5, 11.516], [5.281, 2.462, 13.266], [9.216, 4.729, 6.269], [3.746, 9.859, 6.735], [6.428, 7.874, 8.596], [5.076, 3.48, 6.107], [2.205, 9.547, 6.195], [0.645, 10.102, 6.039], [0.906, 2.618, 6.37], [0.977, 9.071, 9.006], [0.717, 1.18, 5.567], [9.037, 3.677, 9.897], [3.995, 2.358, 6.636], [5.842, 6.102, 6.674], [2.51, 2.918, 6.244], [4.596, 0.791, 9.018], [4.551, 0.73, 10.615], [0.59, 2.769, 7.99], [10.373, 3.712, 5.693], [1.01, 0.406, 11.205], [10.183, 8.895, 5.344], [6.264, 6.245, 13.7], [4.107, 1.407, 15.262], [3.527, 6.864, 12.525], [9.904, 4.671, 21.834], [7.942, 8.48, 19.333], [8.173, 4.693, 18.297], [6.356, 0.29, 18.145], [1.155, 0.536, 22.127], [6.404, 8.444, 23.224], [2.9, 3.198, 23.226], [6.404, 9.918, 21.835], [4.7, 0.934, 20.056], [9.993, 2.243, 19.496], [6.404, 1.946, 21.641], [1.197, 0.833, 20.0], [4.78, 8.483, 19.063], [4.652, 1.901, 23.599], [1.154, 1.906, 23.599], [4.505, 2.819, 18.309], [6.471, 1.949, 19.361], [9.904, 3.2, 23.226], [2.905, 9.921, 21.84], [9.921, 7.434, 19.472], [6.401, 3.197, 23.226], [7.24, 2.83, 17.561], [1.154, 7.154, 23.6], [9.907, 8.449, 23.228], [4.594, 9.876, 17.634], [2.904, 1.948, 21.641], [7.628, 7.625, 15.739], [4.654, 0.534, 22.126], [4.652, 5.783, 22.119], [8.409, 10.107, 18.196], [6.407, 7.195, 21.637], [4.645, 6.133, 20.093], [8.15, 1.902, 23.597], [2.986, 7.334, 19.53], [8.064, 4.97, 16.096], [2.969, 1.919, 19.517], [8.155, 7.152, 23.593], [1.153, 5.788, 22.123], [6.161, 6.077, 15.709], [1.15, 4.348, 23.653], [8.284, 2.398, 14.397], [6.52, 5.996, 17.901], [2.176, 3.665, 16.561], [4.652, 4.343, 23.647], [1.09, 4.856, 18.1], [1.007, 5.955, 19.906], [9.91, 1.951, 21.642], [2.905, 8.447, 23.226], [2.855, 5.968, 18.106], [8.172, 6.007, 19.973], [2.766, 8.622, 17.417], [8.201, 0.796, 19.909], [8.152, 4.344, 23.648], [9.919, 3.644, 17.997], [9.906, 9.921, 21.839], [2.956, 0.646, 17.906], [1.269, 8.446, 19.718], [6.403, 4.668, 21.834], [6.351, 7.142, 19.527], [9.98, 8.788, 17.896], [4.655, 7.15, 23.593], [2.903, 7.198, 21.639], [9.915, 7.2, 21.64], [10.006, 0.887, 18.021], [8.153, 5.783, 22.122], [5.686, 4.026, 15.701], [2.901, 4.671, 21.837], [8.154, 0.533, 22.126], [4.656, 9.591, 23.651], [8.153, 9.593, 23.652], [1.156, 9.597, 23.656], [4.06, 3.063, 16.368], [9.591, 6.518, 15.63], [9.784, 6.127, 17.879], [8.086, 3.296, 19.802], [2.639, 1.516, 13.062], [1.532, 4.519, 14.672], [4.923, 10.479, 12.97], [3.521, 4.671, 14.315], [1.477, 3.297, 19.369], [1.206, 6.12, 16.107], [4.388, 6.763, 15.86], [2.773, 7.007, 16.514], [0.381, 0.333, 13.836], [6.038, 3.486, 12.021], [9.246, 3.594, 13.218], [8.939, 0.383, 14.246], [8.146, 10.194, 16.168], [1.185, 9.975, 18.236], [7.399, 3.232, 15.78], [10.066, 4.678, 14.434], [0.151, 2.595, 12.552]]}, "structure_after_r2SCAN": {"cell_angstrom": [10.5, 10.5, 29.0], "elements": "Si Si Si O O Si O Si O O O O O Si O Si O Si O O O Si O O Si O O O O O Si Si Si O Si Si O Si O O O O Si O Si O O O O O Si Si O O O Si Si O O O Si O O Si O O O O O O O O O O Hf O Hf Hf Hf O O Hf O O O O O O Hf Hf O Hf Hf O O Hf Hf O O Hf Hf Hf O O O Hf O Hf O Hf Hf O O O O O Hf O O Hf O O O O O O O O O O Hf O O O O O Hf O O Hf O O O Hf In O O O In O O O O O Ga O Ga Ga In O In Ga O O", "tags": "01111111100001010101110111110010001100111110011111000000000100001001011121112222112112211221212212122121211122121112112211112121121122212122222111111111111111111111", "positions_angstrom": [[6.223, 4.49, 6.712], [7.312, 6.18, 12.257], [7.56, 3.174, 9.233], [4.774, 4.698, 11.679], [7.53, 9.742, 13.543], [1.249, 5.452, 11.061], [1.05, 4.457, 9.837], [10.032, 7.474, 12.388], [7.781, 4.559, 12.369], [4.187, 0.811, 6.062], [7.568, 8.087, 6.164], [6.368, 3.982, 8.24], [7.666, 4.291, 5.965], [3.718, 5.26, 12.696], [9.73, 7.758, 7.645], [4.319, 1.355, 13.51], [4.166, 2.169, 8.256], [7.258, 9.268, 15.061], [9.373, 4.705, 7.899], [5.778, 9.41, 15.699], [1.956, 6.712, 10.414], [1.214, 1.338, 12.492], [4.89, 8.663, 6.517], [8.436, 7.306, 12.408], [5.694, 10.312, 11.475], [4.334, 7.077, 9.876], [5.716, 8.742, 11.102], [7.189, 0.276, 10.931], [3.679, 10.112, 8.356], [10.27, 10.38, 7.372], [7.562, 0.318, 9.31], [9.988, 9.17, 8.386], [6.169, 7.696, 6.973], [6.127, 0.39, 8.537], [5.871, 7.514, 10.048], [3.249, 7.475, 10.993], [9.416, 6.224, 5.615], [9.2, 7.764, 6.11], [6.757, 6.36, 10.745], [10.403, 5.981, 11.752], [10.519, 7.769, 13.877], [2.167, 4.783, 12.23], [1.244, 9.448, 10.608], [8.571, 9.499, 9.063], [10.389, 3.931, 8.912], [2.74, 9.002, 11.071], [8.163, 1.712, 8.71], [6.619, 2.81, 10.454], [0.057, 8.652, 11.41], [5.423, 2.478, 13.211], [9.216, 4.729, 6.269], [3.746, 9.859, 6.735], [6.428, 7.874, 8.596], [5.076, 3.48, 6.107], [2.205, 9.547, 6.195], [0.645, 10.102, 6.039], [0.906, 2.618, 6.37], [0.977, 9.071, 9.006], [0.717, 1.18, 5.567], [9.057, 3.649, 9.9], [3.995, 2.358, 6.636], [5.842, 6.102, 6.674], [2.51, 2.918, 6.244], [4.596, 0.791, 9.018], [4.595, 0.707, 10.613], [0.59, 2.769, 7.99], [10.373, 3.712, 5.693], [1.146, 0.518, 11.06], [10.183, 8.895, 5.344], [6.307, 6.311, 13.486], [4.232, 1.436, 15.174], [3.594, 6.886, 12.484], [10.123, 4.934, 21.502], [8.15, 8.728, 19.007], [8.364, 4.904, 18.024], [6.535, 0.501, 17.804], [1.374, 0.799, 21.794], [6.622, 8.708, 22.891], [3.118, 3.461, 22.894], [6.622, 10.182, 21.502], [4.905, 1.193, 19.731], [10.187, 2.455, 19.174], [6.622, 2.209, 21.309], [1.394, 1.065, 19.671], [4.988, 8.731, 18.693], [4.87, 2.164, 23.267], [1.372, 2.17, 23.267], [4.672, 3.07, 17.97], [6.666, 2.163, 19.04], [10.122, 3.463, 22.894], [3.124, 10.184, 21.508], [10.122, 7.677, 19.153], [6.619, 3.46, 22.893], [7.468, 2.998, 17.288], [1.372, 7.418, 23.267], [10.125, 8.712, 22.896], [4.772, 10.124, 17.242], [3.123, 2.212, 21.308], [7.776, 7.755, 15.44], [4.872, 0.798, 21.793], [4.87, 6.046, 21.787], [8.596, 10.337, 17.856], [6.625, 7.458, 21.305], [4.855, 6.394, 19.76], [8.368, 2.165, 23.265], [3.217, 7.593, 19.184], [8.229, 5.128, 15.846], [3.166, 2.169, 19.191], [8.373, 7.415, 23.26], [1.372, 6.051, 21.791], [6.302, 6.229, 15.501], [1.368, 4.612, 23.32], [8.426, 2.502, 14.134], [6.7, 6.197, 17.631], [2.295, 3.754, 16.38], [4.871, 4.606, 23.315], [1.286, 5.072, 17.847], [1.193, 6.196, 19.603], [10.128, 2.214, 21.31], [3.123, 8.71, 22.894], [3.032, 6.198, 17.8], [8.384, 6.265, 19.658], [2.96, 8.833, 17.043], [8.406, 1.03, 19.573], [8.37, 4.607, 23.316], [10.112, 3.871, 17.709], [10.125, 10.184, 21.507], [3.136, 0.849, 17.637], [1.487, 8.679, 19.374], [6.621, 4.931, 21.502], [6.555, 7.408, 19.206], [10.176, 9.015, 17.573], [4.874, 7.413, 23.26], [3.121, 7.461, 21.307], [10.133, 7.464, 21.308], [10.192, 1.114, 17.678], [8.371, 6.046, 21.789], [5.886, 4.176, 15.444], [3.119, 4.934, 21.505], [8.372, 0.796, 21.794], [4.874, 9.854, 23.318], [8.371, 9.856, 23.319], [1.374, 9.86, 23.324], [4.206, 3.259, 16.028], [9.742, 6.649, 15.402], [9.974, 6.348, 17.581], [8.273, 3.536, 19.522], [2.782, 1.632, 12.946], [1.585, 4.502, 14.516], [4.996, 10.481, 12.943], [3.623, 4.608, 14.199], [1.651, 3.531, 19.116], [1.384, 6.239, 15.795], [4.518, 6.866, 15.546], [2.915, 7.197, 16.183], [0.541, 0.455, 13.678], [6.106, 3.541, 11.953], [9.367, 3.698, 12.97], [9.079, 0.5, 13.936], [8.301, 10.318, 15.834], [1.379, 10.202, 17.892], [7.591, 3.388, 15.508], [10.157, 4.793, 14.19], [0.307, 2.705, 12.373]]}, "run_times": ["melt and quench of 2 cells with the learned potential PET-MAD, 64 runs (164 atoms): 2,065 to 4,685 s each on 4 vCPUs (AMD EPYC, Intel Xeon).", "r²SCAN relaxation, 128 runs (164 atoms): 97 to 764 s each on 16 vCPUs (AMD EPYC, Intel Xeon).", "HSE06 single point, 4 runs (164 atoms): 404 to 773 s each on 16 vCPUs (AMD EPYC, Intel Xeon)."]}